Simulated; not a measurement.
{"formula": "Rb3Ac(BO3)2", "space_group": "P-3m1", "property": "relaxed structure and formation energy", "method": {"name": "r²SCAN", "program": "dft", "known_error": "On oxides and halides in our tests, it missed measured formation enthalpies by 0.07 eV per atom and volumes by 1% on average."}, "notes": ["The values with spin–orbit coupling rest on a further run, with no atom moved. All the others leave it out.", "The hull is built from a list of measured and predicted phases of these elements, in the same method. Most of those were relaxed by a learned potential and then loosely by DFT, which in a few left the potential's cell as it was.", "A label such as Rb1 counts that element's sites, in the structure's order.", "The formation energy is relative to bcc Rb, fcc Ac, α-rhombohedral B and O₂ molecules.", "Our list of phases has no other structure of this formula, so none was compared.", "Actinium has no stable isotope, so this crystal is radioactive.", "The gap in r²SCAN is typically 20 to 30% too narrow, by our tests."], "values": {"formation_energy_eV_per_atom": -2.612, "energy_above_hull_meV_per_atom": 0, "cohesive_energy_eV_per_atom": 5.54, "band_gap_eV": 3.31, "gap_is_direct": true, "least_direct_gap_eV": 3.31, "density_g_per_cm3": 4.68, "volume_Å3_per_atom": 17.75, "magnetic_order": "none", "formation_energy_with_spin_orbit_eV_per_atom": -2.611, "band_gap_with_spin_orbit_eV": 3.31, "least_direct_gap_with_spin_orbit_eV": 3.31, "dimensions_of_bonding": 3, "is_polar": false, "nearest_neighbours_Å": {"B–O": 1.39, "Ac–O": 2.5, "Rb–O": 2.87}, "neighbours": {"Rb1": "6 O at 2.87 Å", "Rb2": "6 O at 2.96 Å", "Ac": "6 O at 2.50 Å [AcO₆ octahedron, angles 86 to 94°]", "B": "3 O at 1.39 Å", "O": "1 B at 1.39 Å, 1 Ac at 2.50 Å and 3 Rb (1 at 2.87 and 2 at 2.96 Å)"}, "shortest_distances_of_other_pairs_Å": {"Rb–Ac": 3.63, "Rb–Rb": 3.75}, "lowest_mixture_of_other_formulas": [{"formula": "Rb3BO3", "space_group": "P2_1/c", "share_of_atoms": 0.583, "formation_energy_eV_per_atom": -2.045, "structure_is_by_analogy": true}, {"formula": "AcBO3", "space_group": "Pnma", "share_of_atoms": 0.417, "formation_energy_eV_per_atom": -3.366, "structure_is_by_analogy": true}], "energy_above_that_mixture_meV_per_atom": -16}, "structure": {"cell": {"a": 5.824, "c": 7.253}, "sites": [["Rb", "1a", 0, 0, 0], ["Rb", "2d", "1/3", "2/3", 0.2296], ["Ac", "1b", 0, 0, 0.5], ["B", "2d", "1/3", "2/3", 0.7121], ["O", "6i", 0.1958, 0.8042, 0.7121]], "relaxed_in": "r²SCAN", "before_relaxation": {"source": "a calculated one from the Alexandria database", "space_group": "P-3m1", "cell": {"a": 5.866, "c": 7.408}, "sites": [["Rb", "1a", 0, 0, 0], ["Rb", "2d", "1/3", "2/3", 0.2391], ["Ac", "1b", 0, 0, 0.5], ["B", "2d", "1/3", "2/3", 0.7083], ["O", "6i", 0.1956, 0.8044, 0.7079]]}}, "notes_on_the_results": {"notes": ["DFT reaches this structure both by itself and after a learned potential has taken the relaxation's first steps. No distortion of lower symmetry was looked for, except any that an order of spins or orbitals brings, so the crystal may be unstable against one.", "Through its 6 O, Ac shares corners with 6 B. Through its 3 O, B shares corners with 3 Ac. That count leaves out Rb.", "No moments survive from a start with parallel spins.", "The band gap is direct, at Γ."]}, "run_times": {"relaxation_and_ground_state": ["The learned potential PET-MAD, first guess at the structure, which DFT may not use (12 atoms): 17 s on 4 vCPUs (AMD EPYC).", "r²SCAN single point, 4 runs (12 atoms): from 7 s (36 k-points) to 19 s (4×4×4 k-mesh, spin-polarised) on 4 vCPUs, summing to 56 s.", "r²SCAN relaxation, 2 runs (12 atoms): 36 s (36 k-points, 7 steps) and 56 s (4×4×4 k-mesh, 9 steps) on 4 vCPUs (Intel Xeon).", "r²SCAN single point with band energies, 2 runs (12 atoms, 4×4×4 k-mesh): 9 s (bands at 7 k-points) and 14 s (bands at 38 k-points) on 4 vCPUs (Intel Xeon).", "r²SCAN+SOC single point with band energies (12 atoms, 36 k-points, bands at 7 k-points): 45 s on 4 vCPUs (Intel Xeon).", "Together these used 16 vCPU-minutes."]}}